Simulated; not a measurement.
{"reaction": "Zn(SMe)2 → Zn(SMe) + SMe", "what": "Loss of SMe from bis(methanethiolato)zinc as a radical, in the gas", "ligands": {"SMe": "methanethiolato"}, "about": "Each species is calculated as one uncharged molecule in vacuum, in its lowest form found, whatever its form in a real solid, liquid or vapour. Molecules are chosen to fill series, and some have never been made.", "series": ["Loss of SMe from M(SMe)2 as a radical, in the gas", "Loss of X from ZnX2 as a radical, in the gas", "Loss of SMe from Zn(SMe)Z as a radical, in the gas"], "method": {"program": "The DFT code, in Gaussian basis sets, with all electrons and scalar relativity (X2C).", "structures": "Shapes, conformers and spins were searched with the learned potential OrbMol-v2. The lowest few of each spin were then relaxed in PBE0-D3(BJ), which also gave the harmonic vibrations. That used x2c-TZVPPall on C and H, and the energies' basis on other atoms.", "energies": "Single points on those structures, each with a search for lower electronic states, in x2c-TZVPPall (quadruple zeta from K on) with added diffuse functions, and with no counterpoise correction. Open shells are unrestricted, and so is a singlet where that lowers it. Each species has the spin that is lowest in ωB97M-V, which is the main method. ωB97M(2) is a double hybrid.", "CCSD(T)": "On restricted Hartree–Fock orbitals, in x2c-TZVPPall, plus MP2's change on going to x2c-QZVPPall with added diffuse functions. Hf to Hg instead have cc-pwCVTZ-PP and cc-pwCVQZ-PP, with core potentials. The valence is correlated, with any shells just under it, and the rest is frozen. It isn't extrapolated to a complete basis.", "thermal_terms": "An ideal gas at 1 bar, of rigid rotors with PBE0-D3(BJ)'s unscaled harmonic vibrations. The entropy of modes under about 100 cm⁻¹ is damped by Grimme's formula. Only one conformer counts, so entropies and free energies of floppy molecules are rough. All the methods share these terms, and the spin–orbit shift.", "charges_and_bond_orders": "Intrinsic charges and spin populations come from the DFT code's own form of intrinsic atomic orbitals, and bond orders are Wiberg–Mayer indices in similar orbitals.", "spin_orbit_coupling": "Only degenerate radicals' first-order lowering is counted, from their PBE0 orbitals, or for a free atom from the DFT code's built-in PBE atom."}, "check_against_measurements": "This reaction counts as unchecked, as the check had too few cases like it. On 36 measured main-group bond enthalpies (nearly all to H, halogens or alkyls, and none of them to Ga or In), ωB97M-V is off by a mean of 10 kJ/mol (3.1%), and passes the marks that were set beforehand.", "check_of_the_search": "Of 139 random reactions that were searched again, with 2.5 times the effort and other random starts, 0 of 263 species and 2 of 32 saddles came out over 4 kJ/mol lower. The largest fall in a barrier was 41 kJ/mol (13%). The reaction enthalpies moved by a mean of 0.1 kJ/mol (0.04%). That leaves out 1 whose repeat hadn't ended.", "products_less_reactants": {"enthalpy_at_298_K_kJ_per_mol": {"ωB97M-V": 317.6, "PBE0-D3(BJ)": 309.0, "r²SCAN-D4": 309.6, "ωB97M(2)": 322.2, "CCSD(T)": 327.6}, "agreement": "The 5 values agree on its sign. They span 19 kJ/mol, or 6% of ωB97M-V's.", "its_parts_kJ_per_mol": {"ωB97M-V electronic energy": 329.9, "spin–orbit shift": -2.2, "PBE0-D3(BJ) zero-point energy": -10.8, "heating to 298 K": 0.7}, "PBE0-D3(BJ)_entropy_at_298_K_J_per_mol_K": 163, "ωB97M-V_Gibbs_energy_at_1_bar_kJ_per_mol": {"298 K": 269, "500 K": 233, "700 K": 198}, "D3(BJ)_dispersion's_part_of_PBE0's_value_kJ_per_mol": 6.7}, "the_broken_bond_in_PBE0-D3(BJ)": {"ligand": "SMe", "distances_Å": {"Zn–S": 2.143}, "bond_order": 0.57, "relaxed_force_constant_N_per_m": 217, "ligand's_intrinsic_charge_e": -0.59, "ligand's_Bader_charge_e": -0.42, "electronic_energy_to_part_the_unrelaxed_fragments_kJ_per_mol": 326, "their_relaxation_afterwards_kJ_per_mol": {"the rest": -4, "the ligand": -2}}, "ceilings_on_the_rate": {"method": "A rough ceiling, as no path was searched: the equilibrium constant, times the rate at which the two products would rejoin if every collision of hard spheres 5 Å across did so, and at most kT/h. A barrier to rejoining, a change of spin or the need to line up makes the real rate lower, perhaps by powers of ten. It's the forward rate alone, in the high-pressure limit, so a small molecule at a reactor's pressure can be far slower, and a surface far faster. The rates aren't checked against measurements, and an error of 10 kJ/mol changes one 8-fold at 300 °C. The methods share their entropies, whose error can be tenfold too, and isn't in the spread.", "200 °C": {"log10_of_the_rate_per_s": {"ωB97M-V": -16.5, "PBE0-D3(BJ)": -15.5, "r²SCAN-D4": -15.6, "ωB97M(2)": -17.0, "CCSD(T)": -17.6}, "spread_across_methods_in_powers_of_ten": 2.1, "in_ωB97M-V": {"set_by": "the products' parting", "ΔH_kJ_per_mol": 316, "log10_of_the_prefactor_of_exp(−ΔH/RT)_per_s": 18.4}}, "300 °C": {"log10_of_the_rate_per_s": {"ωB97M-V": -10.3, "PBE0-D3(BJ)": -9.5, "r²SCAN-D4": -9.6, "ωB97M(2)": -10.7, "CCSD(T)": -11.2}, "spread_across_methods_in_powers_of_ten": 1.7, "in_ωB97M-V": {"set_by": "the products' parting", "ΔH_kJ_per_mol": 315, "log10_of_the_prefactor_of_exp(−ΔH/RT)_per_s": 18.4}}, "400 °C": {"log10_of_the_rate_per_s": {"ωB97M-V": -6.0, "PBE0-D3(BJ)": -5.3, "r²SCAN-D4": -5.4, "ωB97M(2)": -6.3, "CCSD(T)": -6.8}, "spread_across_methods_in_powers_of_ten": 1.4, "in_ωB97M-V": {"set_by": "the products' parting", "ΔH_kJ_per_mol": 314, "log10_of_the_prefactor_of_exp(−ΔH/RT)_per_s": 18.4}}}, "species": [{"species": "Zn(SMe)2", "name": "bis(methanethiolato)zinc", "formula": "C2H6S2Zn", "spin": "singlet", "starts_relaxed": {"by the learned potential": 32, "by DFT, until clearly higher": 3}, "in_PBE0-D3(BJ)": {"bonds_to_the_centre": [{"ligand": "SMe", "count": 2, "distances_Å": {"Zn–S": 2.143}, "bond_order": 0.57, "relaxed_force_constant_N_per_m": 217, "ligand's_intrinsic_charge_e": -0.59}], "angles_degrees": {"S–Zn–S": [179]}, "centre's_charge_e": {"intrinsic": 1.18, "Bader": 0.84}, "dipole_moment_D": 1.91, "highest_filled_level_eV": -6.82, "orbital_gap_eV": 5.9, "zero_point_energy_kJ_per_mol": 204.9, "entropy_at_298_K_J_per_mol_K": 394, "strongest_harmonic_infrared_bands_[cm⁻¹,km/mol]": [[474, 66], [978, 18], [1347, 24], [1476, 28], [3068, 52]], "atoms_Å": "Zn 0.000 0.000 0.000; C 2.584 -0.937 -1.425; S 1.575 -1.454 0.005; H 2.019 -0.985 -2.353; H 2.993 0.062 -1.290; H 3.410 -1.644 -1.485; C -0.959 2.722 1.114; S -1.598 1.427 -0.002; H -0.787 2.338 2.118; H -0.047 3.173 0.728; H -1.730 3.489 1.163"}}, {"species": "Zn(SMe)", "name": "(methanethiolato)zinc", "formula": "CH3SZn", "spin": "doublet", "⟨S²⟩_in_ωB97M-V": 0.756, "starts_relaxed": {"by the learned potential": 24, "by DFT, until clearly higher": 3}, "in_PBE0-D3(BJ)": {"bonds_to_the_centre": [{"ligand": "SMe", "count": 1, "distances_Å": {"Zn–S": 2.235}, "bond_order": 0.61, "relaxed_force_constant_N_per_m": 133, "ligand's_intrinsic_charge_e": -0.62}], "centre's_charge_e": {"intrinsic": 0.62, "Bader": 0.4}, "centre's_intrinsic_spin_population": 0.62, "dipole_moment_D": 1.66, "highest_filled_level_eV": -5.77, "orbital_gap_eV": 2.81, "zero_point_energy_kJ_per_mol": 100.7, "entropy_at_298_K_J_per_mol_K": 312, "strongest_harmonic_infrared_bands_[cm⁻¹,km/mol]": [[324, 20], [959, 13], [1342, 9], [1473, 17], [3063, 25]], "atoms_Å": "Zn 0.000 0.000 0.000; C 1.976 -1.291 2.077; S 0.509 -0.218 2.165; H 1.745 -2.256 1.630; H 2.793 -0.816 1.536; H 2.296 -1.456 3.106"}}, {"species": "SMe", "name": "methanethiyl radical", "formula": "CH3S", "smiles": "C[S]", "spin": "doublet", "⟨S²⟩_in_ωB97M-V": 0.753}], "run_times": ["search over shapes, conformers and spins, with the learned potential OrbMol-v2, 3 runs (5 to 11 atoms): 11 to 34 s each on 4 vCPUs (AMD EPYC, Intel Xeon).", "PBE0-D3(BJ) relaxations and vibrations, in the DFT code, 3 runs (5 to 11 atoms): 32 to 208 s each on 4 vCPUs (AMD EPYC).", "single points in four functionals, with PBE0's charges and bond orders, in the DFT code, 3 runs (5 to 11 atoms): 24 to 108 s each on 4 vCPUs (AMD EPYC).", "CCSD(T) in a triple-zeta basis, and MP2 in a quadruple-zeta one, in the DFT code (11 atoms): 63 s on 16 vCPUs (AMD EPYC).", "CCSD(T) in a triple-zeta basis, and MP2 in a quadruple-zeta one, in the DFT code (6 atoms): 62 s on 8 vCPUs (AMD EPYC).", "CCSD(T) in a triple-zeta basis, and MP2 in a quadruple-zeta one, in the DFT code (5 atoms): 15 s on 4 vCPUs (AMD EPYC).", "PBE0-D3(BJ) single points of the two unrelaxed fragments, in the DFT code (6 atoms): 12 s on 4 vCPUs (AMD EPYC)."]}